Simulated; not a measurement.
{"formula": "LaGaAl2", "space_group": "Ama2", "property": "plasma frequency and Fermi velocity", "method": {"name": "r²SCAN", "program": "The DFT code and BoltzTraP2 26.3.1", "known_error": "In our tests on 28 metals, its plasma frequencies missed the measured ones by 13% in the median and were mostly too high, most of all in the magnets Fe and FeSn, at 1.7 and 2.6 times the measured."}, "notes": ["BoltzTraP2 interpolated the bands from 1393 irreducible k-points. The sums over the Fermi surface are at 300 K, without spin–orbit coupling. The plasma frequency is Drude's, unscreened. All electrons are taken to have one mean free path λ, which isn't calculated. Correlations that make electrons heavier are left out."], "structure": {"cell": {"a": 4.545, "b": 11.585, "c": 6.727}, "sites": [["La", "4b", 0.25, 0.1653, 0], ["Ga", "4b", 0.25, 0.4284, 0.2063], ["Al", "4b", 0.25, 0.1335, 0.5029], ["Al", "4b", 0.25, 0.4305, 0.7981]], "relaxed_in": "r²SCAN", "starting_structure": "a calculated one from the Open Quantum Materials Database"}, "values": {"plasma_frequency_eV": 3.43, "rms_fermi_velocity_1e5_m_per_s": 5.4, "resistivity_times_mean_free_path_1e-16_ohm_m2": 24.4, "lowest_plasma_frequency_eV": 2.68, "highest_plasma_frequency_eV": 4.54, "resistivity_times_mean_free_path_along_best_axis_1e-16_ohm_m2": 14.2, "resistivity_times_mean_free_path_along_worst_axis_1e-16_ohm_m2": 38.1}, "ground_state": {"method": "r²SCAN", "program": "dft", "energy_above_hull_meV_per_atom": 33, "magnetic_order": "none"}, "notes_on_the_results": {"notes": ["The plasma frequency is 4.54 eV along a, 2.74 along b and 2.68 along c, with a root mean square of 3.43. On their own k-mesh, these sums have 0.34 states per eV and atom at the Fermi level.", "The resistivity times λ is 14.2 × 10⁻¹⁶ Ω m² along a, 37.9 along c and 38.1 along b, with a harmonic mean of 24.4."]}, "run_times": {"this_property": ["r²SCAN single point with band energies (8 atoms, 240 k-points, bands at 80 k-points): 26 s on 4 vCPUs (Intel Xeon).", "r²SCAN single point with band energies, 6 runs (8 atoms, 240 k-points): from 7 s (bands at 204 k-points) to 47 s (bands at 1,393 k-points) on 16 vCPUs, summing to 1.8 min.", "BoltzTraP2, band interpolation and Boltzmann transport, 4 runs (8 atoms, 5 bands): from 5 s (80 irreducible k-points) to 15 s (1,393 irreducible k-points) on 4 vCPUs (AMD EPYC), summing to 32 s.", "Together these used 32 vCPU-minutes."]}}